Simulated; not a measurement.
{"formula": "BaEr2S4", "space_group": "Pnma", "property": "Bader charges", "method": {"name": "r²SCAN, with Bader's analysis of the density", "program": "our DFT code", "known_error": "In our tests on ten compounds of lanthanides with 4f in the core, our DFT code's charge on the lanthanide was 0.03 to 0.08 e higher than VASP's, and no other element's differed by more."}, "notes": ["A Bader charge is not an oxidation state: in a salt it's usually smaller, and in an alloy it also counts how the atoms share the space.", "Our own script averages the atoms' charges, and gives any maximum of the density on a bond between two like atoms of a non-metal or metalloid to those atoms.", "The remaining notes are on the crystal's structure and ground state.", "Er is calculated as trivalent, with its 4f electrons held in the core, so their moment and levels are left out. Its PAW file is pslibrary's, regenerated with an added f projector that was set by agreement with VASP.", "The gap in r²SCAN is usually too narrow, but the 4f levels that are left out, above all Pr's and Tb's, can really lie inside a wide gap, and make the real one narrower still."], "structure": {"cell": {"a": 12.227, "b": 4.001, "c": 14.422}, "sites": [["Ba", "4c", 0.2416, 0.25, 0.1624], ["Er", "4c", 0.0656, 0.25, 0.3913], ["Er", "4c", 0.0792, 0.25, 0.8988], ["S", "4c", 0.0816, 0.25, 0.5763], ["S", "4c", 0.2934, 0.25, 0.8396], ["S", "4c", 0.3774, 0.25, 0.5235], ["S", "4c", 0.4765, 0.25, 0.2832]], "relaxed_in": "r²SCAN", "starting_structure": "a measured one from the Crystallography Open Database"}, "values": {"mean_charges_e": {"Ba": 1.49, "Er": 1.99, "S": -1.37}, "mean_basin_volumes_Å3": {"Ba": 25.7, "Er": 15.0, "S": 30.2}}, "ground_state": {"method": "r²SCAN", "program": "our DFT code", "energy_above_hull_meV_per_atom": 0, "magnetic_order_without_4f_moments": "none"}, "run_times": {"this_property": ["Our DFT code, r²SCAN single point with Bader charges (28 atoms, 81 k-points): 22 s on 16 vCPUs (AMD EPYC)."]}}